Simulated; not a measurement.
{"formula": "Fr2Ag2TiSe4", "space_group": "C222", "property": "refractive index and optical absorption", "method": {"name": "r²SCAN+rVV10 by independent particles, moved to HSE06's gap, without excitons, local fields, phonons or spin–orbit coupling", "program": "dft", "known_error": "In our tests on 54 crystals with direct gaps over 1.2 eV, it missed the refractive index measured below the gap by 3% on average, while Abbe numbers were about a quarter too high, and absorption near the edge was often only half the measured."}, "notes": ["The onsets share the error of HSE06's gap. In our tests on nine compounds of Cu with an early transition metal, HSE06 was usually too wide, by 0.3 eV on average, and in two such oxides of Ag it was within 0.25.", "Coordinates of k are in the reciprocal axes of the conventional cell.", "The remaining notes are on the crystal's structure and ground state.", "Nearly all the compounds of Fr from which the hull is built are copies of like elements' compounds, so a missing competing phase is likelier than usual.", "r²SCAN+rVV10 puts Cu's and Ag's filled d levels too high, so such a compound's gap is typically 0.6 to 1.1 eV too narrow, and can close."], "structure": {"cell": {"a": 6.239, "b": 14.368, "c": 6.213}, "sites": [["Fr", "4k", 0.25, 0.25, 0.2725], ["Ag", "2a", 0, 0, 0], ["Ag", "2c", 0.5, 0, 0.5], ["Ti", "2b", 0, 0.5, 0], ["Se", "8l", 0.2219, 0.3993, 0.7801]], "relaxed_in": "r²SCAN+rVV10", "starting_structure": "a guess, made by putting other elements into another crystal's structure, with its cell estimated from like compounds, by learned potentials and a fit to DFT's volumes"}, "values": {"refractive_index_at_long_wavelengths": 2.34, "electronic_permittivity": 5.46, "refractive_index_at_589_nm": 2.54, "refractive_index_at_589_nm_by_polarisation": {"along a": 2.57, "along b": 2.49, "along c": 2.55}, "birefringence_at_long_wavelengths": 0.068, "birefringence_at_589_nm": 0.087, "abbe_number": null, "onset_of_direct_absorption_at_1_per_μm_eV": 2.73, "onset_above_band_gap_eV": 0.58, "onset_of_direct_absorption_at_10_per_μm_eV": 3.02, "direct_absorption_at_589_nm_per_μm": 0, "efficiency_of_an_ideal_solar_cell_0.5_μm_thick_by_direct_absorption_percent": 6.2}, "ground_state": {"method": "r²SCAN+rVV10", "program": "dft", "energy_above_hull_meV_per_atom": 0, "magnetic_order": "none"}, "notes_on_the_results": {"notes": ["Every transition is moved up by 0.69 eV, which makes the least direct gap 2.70 eV, as in HSE06. The band gap in HSE06 is 2.15 eV, and without phonons nothing is absorbed between the two.", "The transition across r²SCAN+rVV10's least direct gap, at the zone-boundary point k = (0, 0, 0.5), is weak: its Kane energy 2|p|²/m is 0.09 eV, as a mean over polarisations (0.28 along a, 0.00 along b and 0.00 along c). The first transition at that point whose mean Kane energy is 1 eV or more lies 2.42 eV higher.", "Some polarisation reaches 1 per μm at 2.72 eV, and at 2.99 eV all of them do, a spread of 0.27 eV. By axis, it is first reached at 2.74 eV along a, 2.72 eV along b and 2.99 eV along c.", "Up to 10 eV, the mean ε₂, smoothed by 0.1 eV, has peaks of 5.7 at 3.5 eV, 6.3 at 4.9 eV and 5.2 at 7.6 eV.", "The mean index rises by 0.2302 from 656 to 486 nm, for an Abbe number of 6.7, which doesn't count, since the crystal absorbs at or near those wavelengths.", "Sunlight (AM1.5G) offers 11.6 mA/cm² above the band gap of 2.15 eV, of which a film 500 nm thick on a mirror, with no reflection at its front, absorbs 3.7 by direct transitions. With only the radiative loss of a perfect absorber with that gap, a film's efficiency would be 6.2%. With so indirect a gap a real film also absorbs with a phonon's help, as silicon does, and could be far more efficient."]}, "run_times": {"this_property": ["HSE06 single point with band energies (9 atoms, 36 k-points, bands at 7 k-points): 25 s on 32 vCPUs (Intel Xeon).", "r²SCAN+rVV10 single point with independent-particle optics, 2 runs (9 atoms, 64 k-points): 1.7 min (1 k-point for the optics, 23 empty bands) and 13 min (54 empty bands, k·p interpolation between the k-points) on 4 vCPUs (Intel Xeon).", "Together these used 73 vCPU-minutes."]}}